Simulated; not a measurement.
{"series": "Ions by the loss of X from Ge(NCO)X3, in the gas", "what_changes": "the ligand X", "about": "These values are gathered from the members' own records, and the series may have further members that aren't given here. A pair of members is compared in the methods that have both. The methods disagree on it if two put it in opposite orders, each by more than any stated margin, and it's otherwise too close to tell if one is within that margin. Signs are counted likewise. A percentage is null where the mean size is within the margin. Agreement between methods doesn't show that they're right.", "quantities": [{"quantity": "the threshold at 0 K of dissociative attachment, with the electron on what is lost, in eV", "methods_and_checks": ["A threshold is the least energy that an electron has to bring for the parts at rest, with no barrier or resonance calculated, and a negative one means that the step gives out energy. Single points in PySCF, in a triple-zeta basis with diffuse functions (quadruple zeta for CCSD(T)), on ωB97X-D3(BJ) structures, with a shared spin–orbit shift and, unless the value is vertical, zero-point energy. A member may never have been made. Each ion has the lowest form that any start reached. Other isomers weren't searched for, and may lie lower. Thresholds of attachment aren't checked against measurements."], "members": [{"member": "e⁻ + GeH3(NCO) → GeH2(NCO) + H⁻ (X = H)", "ωB97M-V": 2.73, "PBE0-D3(BJ)": 2.8, "r²SCAN-D4": 2.71, "B2GP-PLYP-D3(BJ)": 2.96, "CCSD(T)": 2.85}, {"member": "e⁻ + GeMe3(NCO) → GeMe2(NCO) + CH3⁻ (X = Me)", "ωB97M-V": 3.37, "PBE0-D3(BJ)": 3.4, "r²SCAN-D4": 3.26, "B2GP-PLYP-D3(BJ)": 3.43, "CCSD(T)": 3.43}, {"member": "e⁻ + GeCl3(NCO) → GeCl2(NCO) + Cl⁻ (X = Cl)", "ωB97M-V": 0.26, "PBE0-D3(BJ)": 0.26, "r²SCAN-D4": 0.18, "B2GP-PLYP-D3(BJ)": 0.33, "CCSD(T)": 0.39}], "agreement": {"margin": 0.05, "all methods": {"on_each_member's_sign": {"agree": 3, "disagree": 0}, "on_each_pair's_order": {"agree": 3, "disagree": 0}}, "PBE0-D3(BJ) against ωB97M-V": {"on_each_member's_sign": {"agree": 3, "disagree": 0}, "on_each_pair's_order": {"agree": 3, "disagree": 0}, "mean_difference": 0.0333, "mean_absolute_difference_as_percent_of_the_mean_size": 1.6, "mean_absolute_difference_in_changes_between_members_as_percent_of_their_mean_size": 2.3}, "r²SCAN-D4 against ωB97M-V": {"on_each_member's_sign": {"agree": 3, "disagree": 0}, "on_each_pair's_order": {"agree": 3, "disagree": 0}, "mean_difference": -0.07, "mean_absolute_difference_as_percent_of_the_mean_size": 3.3, "mean_absolute_difference_in_changes_between_members_as_percent_of_their_mean_size": 2.9}, "B2GP-PLYP-D3(BJ) against ωB97M-V": {"on_each_member's_sign": {"agree": 3, "disagree": 0}, "on_each_pair's_order": {"agree": 3, "disagree": 0}, "mean_difference": 0.12, "mean_absolute_difference_as_percent_of_the_mean_size": 5.7, "mean_absolute_difference_in_changes_between_members_as_percent_of_their_mean_size": 5.5}, "CCSD(T) against ωB97M-V": {"on_each_member's_sign": {"agree": 3, "disagree": 0}, "on_each_pair's_order": {"agree": 3, "disagree": 0}, "mean_difference": 0.103, "mean_absolute_difference_as_percent_of_the_mean_size": 4.9, "mean_absolute_difference_in_changes_between_members_as_percent_of_their_mean_size": 2.3}}}, {"quantity": "the threshold at 0 K of dissociative ionisation, in eV", "methods_and_checks": ["A threshold is the least energy that an electron has to bring for the parts at rest, with no barrier or resonance calculated, and a negative one means that the step gives out energy. Single points in PySCF, in a triple-zeta basis with diffuse functions (quadruple zeta for CCSD(T)), on ωB97X-D3(BJ) structures, with a shared spin–orbit shift and, unless the value is vertical, zero-point energy. A member may never have been made. Each ion has the lowest form that any start reached. Other isomers weren't searched for, and may lie lower. The check that follows covers only the members that are marked as within it. On 16 measured thresholds of dissociative ionisation (of halomethanes, three hydrides and three carbonyls), ωB97M-V is off by a mean of 0.25 eV (2.1%), which passes the limit of 3% that was set beforehand, as do its trends."], "members": [{"member": "e⁻ + GeH3(NCO) → GeH2(NCO)⁺ + H + 2 e⁻ (X = H)", "ωB97M-V": 11.25, "PBE0-D3(BJ)": 11.21, "r²SCAN-D4": 11.29, "B2GP-PLYP-D3(BJ)": 11.21, "CCSD(T)": 11.35}, {"member": "e⁻ + GeMe3(NCO) → GeMe2(NCO)⁺ + CH3 + 2 e⁻ (X = Me)", "ωB97M-V": 10.21, "PBE0-D3(BJ)": 10.14, "r²SCAN-D4": 10.03, "B2GP-PLYP-D3(BJ)": 10.18, "CCSD(T)": 10.32}, {"member": "e⁻ + GeCl3(NCO) → GeCl2(NCO)⁺ + Cl + 2 e⁻ (X = Cl)", "ωB97M-V": 12.18, "PBE0-D3(BJ)": 12.16, "r²SCAN-D4": 12.2, "B2GP-PLYP-D3(BJ)": 12.14, "CCSD(T)": 12.2}], "agreement": {"margin": 0.05, "all methods": {"on_each_member's_sign": {"agree": 3, "disagree": 0}, "on_each_pair's_order": {"agree": 3, "disagree": 0}}, "PBE0-D3(BJ) against ωB97M-V": {"on_each_member's_sign": {"agree": 3, "disagree": 0}, "on_each_pair's_order": {"agree": 3, "disagree": 0}, "mean_difference": -0.0433, "mean_absolute_difference_as_percent_of_the_mean_size": 0.4, "mean_absolute_difference_in_changes_between_members_as_percent_of_their_mean_size": 2.5}, "r²SCAN-D4 against ωB97M-V": {"on_each_member's_sign": {"agree": 3, "disagree": 0}, "on_each_pair's_order": {"agree": 3, "disagree": 0}, "mean_difference": -0.04, "mean_absolute_difference_as_percent_of_the_mean_size": 0.7, "mean_absolute_difference_in_changes_between_members_as_percent_of_their_mean_size": 11.2}, "B2GP-PLYP-D3(BJ) against ωB97M-V": {"on_each_member's_sign": {"agree": 3, "disagree": 0}, "on_each_pair's_order": {"agree": 3, "disagree": 0}, "mean_difference": -0.0367, "mean_absolute_difference_as_percent_of_the_mean_size": 0.3, "mean_absolute_difference_in_changes_between_members_as_percent_of_their_mean_size": 0.5}, "CCSD(T) against ωB97M-V": {"on_each_member's_sign": {"agree": 3, "disagree": 0}, "on_each_pair's_order": {"agree": 3, "disagree": 0}, "mean_difference": 0.0767, "mean_absolute_difference_as_percent_of_the_mean_size": 0.7, "mean_absolute_difference_in_changes_between_members_as_percent_of_their_mean_size": 4.6}}}, {"quantity": "the threshold at 0 K of dissociative attachment, with the electron on what remains, in eV", "methods_and_checks": ["A threshold is the least energy that an electron has to bring for the parts at rest, with no barrier or resonance calculated, and a negative one means that the step gives out energy. Single points in PySCF, in a triple-zeta basis with diffuse functions (quadruple zeta for CCSD(T)), on ωB97X-D3(BJ) structures, with a shared spin–orbit shift and, unless the value is vertical, zero-point energy. A member may never have been made. Each ion has the lowest form that any start reached. Other isomers weren't searched for, and may lie lower. Thresholds of attachment aren't checked against measurements."], "members": [{"member": "e⁻ + GeH3(NCO) → GeH2(NCO)⁻ + H (X = H)", "ωB97M-V": 1.07, "PBE0-D3(BJ)": 1.06, "r²SCAN-D4": 1.09, "B2GP-PLYP-D3(BJ)": 1.12, "CCSD(T)": 1.13}, {"member": "e⁻ + GeMe3(NCO) → GeMe2(NCO)⁻ + CH3 (X = Me)", "ωB97M-V": 1.31, "PBE0-D3(BJ)": 1.36, "r²SCAN-D4": 1.17, "B2GP-PLYP-D3(BJ)": 1.33, "CCSD(T)": 1.33}, {"member": "e⁻ + GeCl3(NCO) → GeCl2(NCO)⁻ + Cl (X = Cl)", "ωB97M-V": -0.07, "PBE0-D3(BJ)": 0.01, "r²SCAN-D4": 0.01, "B2GP-PLYP-D3(BJ)": -0.03, "CCSD(T)": 0.0}], "agreement": {"margin": 0.05, "all methods": {"on_each_member's_sign": {"agree": 2, "disagree": 0, "too_close_to_tell": 1}, "on_each_pair's_order": {"agree": 3, "disagree": 0}}, "PBE0-D3(BJ) against ωB97M-V": {"on_each_member's_sign": {"agree": 2, "disagree": 0, "too_close_to_tell": 1}, "on_each_pair's_order": {"agree": 3, "disagree": 0}, "mean_difference": 0.04, "mean_absolute_difference_as_percent_of_the_mean_size": 5.7, "mean_absolute_difference_in_changes_between_members_as_percent_of_their_mean_size": 6.5}, "r²SCAN-D4 against ωB97M-V": {"on_each_member's_sign": {"agree": 2, "disagree": 0, "too_close_to_tell": 1}, "on_each_pair's_order": {"agree": 3, "disagree": 0}, "mean_difference": -0.0133, "mean_absolute_difference_as_percent_of_the_mean_size": 9.8, "mean_absolute_difference_in_changes_between_members_as_percent_of_their_mean_size": 15.9}, "B2GP-PLYP-D3(BJ) against ωB97M-V": {"on_each_member's_sign": {"agree": 2, "disagree": 0, "too_close_to_tell": 1}, "on_each_pair's_order": {"agree": 3, "disagree": 0}, "mean_difference": 0.0367, "mean_absolute_difference_as_percent_of_the_mean_size": 4.5, "mean_absolute_difference_in_changes_between_members_as_percent_of_their_mean_size": 2.2}, "CCSD(T) against ωB97M-V": {"on_each_member's_sign": {"agree": 2, "disagree": 0, "too_close_to_tell": 1}, "on_each_pair's_order": {"agree": 3, "disagree": 0}, "mean_difference": 0.05, "mean_absolute_difference_as_percent_of_the_mean_size": 6.1, "mean_absolute_difference_in_changes_between_members_as_percent_of_their_mean_size": 3.6}}}]}